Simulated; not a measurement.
{"fragment": "Ir(acac)3", "formula": "IrC15H21O6", "covered_by": "Al*, 8 in the cell, or 4.4 a nm²", "abbreviations": {"acac": "acetylacetonate, C5H7O2"}, "face": "Ir(211)", "about": "Part of a network of reactions for the thermal atomic layer deposition of Ir on itself. The slab was cut from the crystal at rev-vdW-DF2's lattice (a = 3.859 Å), and is 8.5 Å thick, with its lowest 50% of atoms held. It has (111) terraces three atoms wide, between (100) steps. In rev-vdW-DF2's tests of this slab with Cl, CO and an adatom, a finer k-mesh than the energies' moved an energy of adsorption by up to 0.008 eV (0.4%), a wider cell (where the site was the same) by 0.009 eV (0.5%), and more held layers by 0.02 eV (1.2%), where the percentages are of those energies' mean size.", "method": "Plane-wave PAW DFT in our DFT code. rev-vdW-DF2 made the structures and vibrations, from starts that learned potentials proposed, and r²SCAN+rVV10, optB88-vdW and RPBE are single points on those structures. optB88-vdW is close kin to rev-vdW-DF2, so their agreement shows little. RPBE has no dispersion, so it binds large fragments too weakly, to the slab and to each other. A star marks what is adsorbed. Energies are electronic, with no zero-point energy unless they say so. PET-MAD ran with D3 dispersion. The slab is Ir120, with its lowest 60 atoms held, in a cell of 1.82 nm² by 30 Å, with a dipole correction. Its k-mesh is 2×2 shifted for structures and 2×2 shifted for energies, which are extrapolated from a Gaussian smearing of 0.2 eV. Each energy had a search for lower electronic states. rev-vdW-DF2's also tested for a magnet, and the other methods have spin only where it found one. In a bond or a structure the slab's atoms are marked (s) and the layer's (l), and z is from the slab's highest atom under the layer alone. Atoms count as bonded within 1.22 times the sum of their covalent radii plus 0.1 Å, and hollows of different stacking aren't told apart. Wavenumbers are with the slab held still, so by the reduced mass the stretch of a bond to one of its atoms is too low, by up to about half where that atom is much the lighter. The layer is held still too, so the stretch of a heavy atom's bond to one of its light atoms can be several times too low. The layer serves as the surface. Its atoms stay near their places in the lowest arrangement found in which all touch the slab, and none of the slab's moves by over about 1.8 Å. Each energy is taken against that layer alone. Whatever the equation names is added to the whole layer. Whether such a layer would form, or last at a process's temperature, isn't tested here.", "the_layer_alone_in_rev-vdW-DF2": {"copies_by_their_bonds": {"Al to 5 Ir": 8}, "contacts_of_bonding_length_between_copies": {"Al–Al": 6}}, "known_errors": ["Against 9 binding energies of H, O and small molecules on Ru, Rh and Ir, derived from measurements, the mean absolute error was 0.33 eV (29% of the mean size) in rev-vdW-DF2, 0.49 (43%) in r²SCAN+rVV10, 0.33 (29%) in optB88-vdW and 0.29 (25%) in RPBE. In rev-vdW-DF2, all of them were too strong. RPBE's error is mostly that of NH₃ and two alkanes, which it binds too weakly or not at all. In rev-vdW-DF2, 7 differences between them of over 0.2 eV (0.61 on average) were 25% off, and 100% had the right sign. So rev-vdW-DF2 missed our pass mark (0.2 eV and 25%, with differences under 50% off and 85% right in sign). Trends between faces are barely tested. No measured case had a halogen, a precursor or a large ligand, or was on Mo or a compound.", "In all 26 whole reactions that were checked against tabulated enthalpies (of metal halides, carbonyls and RuO₄), all four methods put the way from the gaseous precursor to the film too far uphill, by a mean 1.6 to 1.9 eV a molecule (47% to 57% of the mean size). Their spread doesn't show this error, and how it's shared among the steps is unknown.", "That check is of clean faces. Among spectators only two values were checked, water's binding among O on Ru and CO's barrier to burning among O on Rh (with 0.44 of a layer, against the measured 0.5), and the mean absolute error was 0.18 eV (20% of the mean size) in rev-vdW-DF2, 0.33 (37%) in r²SCAN+rVV10, 0.18 (21%) in optB88-vdW and 0.27 (30%) in RPBE. These are too few for a pass.", "A lower arrangement may exist. A fragment that is no step's reactant has seldom had such a start.", "Of 161 random states and tops on covered faces, a search twice as long from another seed found one lower by over 0.1 eV for 29 (18%), by 1.12 eV at most, and only a higher one for 25. It found one for 1 of the 2 that had none.", "In 14 random cases with no spin in the narrower cells, VASP's r²SCAN+rVV10 gave the saddles' heights over their two ends within 0.008 eV of this program's on average (1.0% of their mean size), and 0.04 eV at worst."], "search": "The learned potential PET-MAD relaxed 112 starts, and then 96 changes to the lowest. The starts brought the free molecule down onto the layer, so a lower form may lie behind a barrier. Another learned potential relaxed the lowest again, with more starts. DFT relaxed 3 of the proposed structures.", "reaction": "Ir(acac)3(g) → Ir(acac)3*", "its_energy_eV": {"covered": {"rev-vdW-DF2": -2.97, "r²SCAN+rVV10": -3.77, "optB88-vdW": -3.03, "RPBE": 0.84, "range": "4.61 eV, 174% of their mean size (0.80 eV without RPBE)", "signs": "differ, but only by RPBE's"}, "clean": {"rev-vdW-DF2": -3.22, "r²SCAN+rVV10": -3.99, "optB88-vdW": -3.32, "RPBE": -0.34}}, "rise_from_the_clean_face_eV": {"rev-vdW-DF2": 0.26, "r²SCAN+rVV10": 0.22, "optB88-vdW": 0.29, "RPBE": 1.17, "range": "0.95 eV, 196% of their mean size (0.07 eV without RPBE)", "signs": "agree"}, "in_rev-vdW-DF2": {"bonded": "C to 1 Al and 1 Ir; O to 1 Al (×2); C to 2 Ir; C to 1 Ir (×3); O to 1 Ir", "bonded_on_the_clean_face": "C to 1 Ir (×3); O to 1 Ir", "bonds_to_the_slab_Å": {"C6–Ir(s)": [2.14], "C6–Al(l)": [2.51], "O7–Al(l)": [1.84], "C8–Ir(s)": [2.37, 2.5], "C10–Ir(s)": [2.1], "O15–Al(l)": [1.87], "C20–Ir(s)": [2.15], "O21–Ir(s)": [2.33], "C22–Ir(s)": [2.21]}, "own_bonds_Å": {"C2–C6": 1.52, "Ir1–O7": 2.09, "C6–O7": 1.44, "C6–C8": 1.45, "C8–C10": 1.46, "C10–C11": 1.52, "Ir1–O15": 2.05, "C10–O15": 1.45, "C16–C20": 1.53, "Ir1–O21": 2.05, "C20–O21": 1.45, "C20–C22": 1.51, "C22–C24": 1.46, "C24–C25": 1.5, "Ir1–O29": 2.02, "C24–O29": 1.28, "C30–C34": 1.51, "Ir1–O35": 2.03, "C34–O35": 1.28, "C34–C36": 1.4, "C36–C38": 1.4, "C38–C39": 1.5, "Ir1–O43": 2.0, "C38–O43": 1.29}, "bader_charge_e": -1.49, "bader_charges_e": {"Ir1": 1.51, "C2": 0.03, "C6": 0.33, "O7": -1.2, "C8": -0.09, "C10": 0.33, "C11": 0.04, "O15": -1.19, "C16": 0.03, "C20": 0.35, "O21": -0.96, "C22": -0.11, "C24": 0.77, "C25": 0.01, "O29": -1.06, "C30": 0.02, "C34": 0.73, "O35": -1.07, "C36": -0.05, "C38": 0.72, "C39": 0.02, "O43": -1.05}, "work_function_eV": {"the_layer_alone": 4.86, "with_it": 3.76}, "structure_Å": "Ir1 0.00 0.00 3.00; C2 -2.49 -3.13 2.97; H3 -2.26 -2.86 4.02; H4 -3.56 -3.33 2.87; H5 -1.95 -4.05 2.71; C6 -2.08 -1.98 2.06; O7 -0.65 -1.76 2.09; C8 -3.00 -0.87 2.00; H9 -4.00 -1.16 2.31; C10 -2.84 0.59 2.04; C11 -3.82 1.31 2.95; H12 -3.81 2.39 2.74; H13 -3.54 1.15 4.01; H14 -4.84 0.95 2.78; O15 -1.52 1.14 2.22; C16 2.79 2.09 2.99; H17 2.22 3.01 2.83; H18 3.86 2.34 3.01; H19 2.53 1.66 3.98; C20 2.56 1.07 1.87; O21 1.19 0.77 1.52; C22 3.30 -0.22 2.14; H23 4.28 -0.02 2.60; C24 2.70 -1.23 3.02; C25 3.52 -2.42 3.43; H26 3.20 -2.78 4.42; H27 3.36 -3.22 2.69; H28 4.59 -2.19 3.42; O29 1.54 -1.18 3.56; C30 -2.36 -0.81 6.51; H31 -2.57 -0.23 7.42; H32 -3.31 -1.06 6.02; H33 -1.88 -1.76 6.79; C34 -1.47 -0.06 5.55; O35 -1.18 -0.73 4.49; C36 -1.07 1.25 5.84; H37 -1.44 1.68 6.76; C38 -0.26 2.07 5.04; C39 0.01 3.49 5.44; H40 -0.39 4.17 4.67; H41 1.09 3.67 5.49; H42 -0.44 3.74 6.41; O43 0.33 1.74 3.95; Ir(s) -2.68 -2.12 0.02; Al(l) -0.17 -2.75 0.62; Ir(s) -3.26 0.58 -0.02; Al(l) -1.29 2.15 0.67; Ir(s) 3.39 1.89 0.07; Ir(s) 1.47 0.15 -0.71; Ir(s) 3.97 -0.79 0.12"}, "run_times": ["a search for a fragment's layers with the learned potential PET-MAD (160 atoms): 3,839 s on 16 vCPUs (AMD EPYC).", "anneals by molecular dynamics, and relaxations with a learned potential, and not DFT (128 atoms): 118 s on one shared H100.", "relaxations with a learned potential, and not DFT, 2 runs (128 to 171 atoms): 1 to 95 s each on one shared H100.", "rev-vdW-DF2 relaxation of a slab in our DFT code, 7 runs (128 to 171 atoms): 188 to 2,178 s each on 16 vCPUs (AMD EPYC, Intel Xeon).", "rev-vdW-DF2 single point on a slab in our DFT code, with a search for lower electronic states, 3 runs (128 atoms): 159 to 1,469 s each on 16 vCPUs (AMD EPYC, Intel Xeon).", "a search for a fragment's poses with the learned potential PET-MAD (171 atoms): 4,416 s on 16 vCPUs (Intel Xeon).", "r²SCAN+rVV10 single point on a slab in our DFT code, with a search for lower electronic states, 2 runs (128 to 171 atoms): 882 to 1,166 s each on 16 vCPUs (Intel Xeon).", "optB88-vdW single point on a slab in our DFT code, with a search for lower electronic states, 2 runs (128 to 171 atoms): 97 to 146 s each on 16 vCPUs (AMD EPYC).", "RPBE single point on a slab in our DFT code, with a search for lower electronic states, 2 runs (128 to 171 atoms): 95 to 143 s each on 16 vCPUs (AMD EPYC, Intel Xeon).", "a run of our DFT code that needed more memory (171 atoms): 1,087 s on 16 vCPUs (Intel Xeon).", "rev-vdW-DF2 single point on a slab in our DFT code, with a search for lower electronic states (171 atoms): 667 s on 32 vCPUs (Intel Xeon).", "rev-vdW-DF2 force constants of an adsorbate by finite differences in our DFT code, 8 runs (171 atoms): 1,656 to 5,556 s each on 16 vCPUs (AMD EPYC, Intel Xeon)."]}